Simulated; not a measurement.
{"formula": "Ba2CoN2", "space_group": "C2/m", "property": "magnetic ground state among collinear orders", "method": {"name": "r²SCAN", "program": "dft", "known_error": "On insulators without a U in our tests, it told rightly whether a magnet has a net moment or is an antiferromagnet in 124 of 135, missed measured ordered moments by 0.4 μB on average, and gave an order to 9 of 22 that really have none. Its competing phases and elements may have used any of our builds. Put on one zero, their energies agreed within 0.13 meV per atom in nine of ten, but about one magnetic run in fifty ended in another state."}, "notes": ["The moments are spins alone, and a site's is that within a sphere whose radius is about 0.4 of its atom's shortest bond.", "A label such as N1 counts that element's sites, in the structure's order."], "caution": "Some of these results are doubtful; see the notes after them.", "structure": {"cell": {"a": 11.787, "b": 5.692, "c": 7.65, "beta": 127.31}, "sites": [["Ba", "4i", 0.0659, 0, 0.3018], ["Ba", "4i", 0.3142, 0, 0.908], ["Co", "4i", 0.3743, 0, 0.3737], ["N", "4i", 0.194, 0, 0.1138], ["N", "4i", 0.4779, 0, 0.6701]], "relaxed_in": "r²SCAN", "starting_structure": "a calculated one from the Alexandria database"}, "values": {"magnetic_order": "antiferromagnetic", "kind_of_order_is_decided_in_this_method": true, "net_moment_μB_per_formula_unit": 0.0, "site_moments_μB": {"Co": [1.57, -1.57], "N1": [0.14, -0.14], "N2": [0.1, -0.1]}, "list_of_orders": [{"order": "the ground state's order (spins opposed in all of the Co–Co pairs at 2.36 Å, all at 5.22 Å and all at 5.39 Å)", "energy_meV_per_magnetic_atom": -171}, {"order": "spins opposed in all of the Co–Co pairs at 2.36 Å, none at 5.22 Å and none at 5.39 Å", "energy_meV_per_magnetic_atom": -169}, {"order": "spins opposed in all of the Co–Co pairs at 2.36 Å, half at 5.22 Å and half at 5.39 Å", "energy_meV_per_magnetic_atom": -167}, {"order": "spins opposed in all of the Co–Co pairs at 2.36 Å, all at 5.22 Å and none at 5.39 Å", "energy_meV_per_magnetic_atom": -158}, {"order": "parallel spins", "energy_meV_per_magnetic_atom": 0}]}, "ground_state": {"method": "r²SCAN", "program": "dft", "energy_above_hull_meV_per_atom": 45}, "notes_on_the_results": {"notes": ["By their coarse meshes of k-points, the list's energies can be several meV off.", "Another structure of this formula, one from the Materials Project in space group I4/mmm, lies 20 meV per atom below the crystal.", "Spins are opposed in all of the Co–Co pairs at 2.36 Å. The spins form alternating (100) layers, 2.4 Å apart.", "This is the lowest state found from 28 collinear starts. The list's distances and energies, per Co, are from rougher runs with fewer k-points, on one structure close to the final one. With the two compared states relaxed and with the full k-points, this state lies 138 meV per Co below parallel spins. The list leaves out further states, from +2.6 up.", "Calculated moments can open a gap as narrow as this crystal's in one that is really a metal, as r²SCAN's do in TaSe₂, though a real gap may also be wider."]}}